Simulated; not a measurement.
{"formula": "WAl12", "space_group": "Im-3", "property": "surface energy and work function", "of": {"face": "(1 1 0)", "terminations": ["2 Al, with 2 Al at 0.64 Å and Al at 1.00 Å beneath it as cut", "2 Al, with 2 Al at 1.03 Å and 2 Al at 1.67 Å beneath it as cut"]}, "method": {"name": "r²SCAN on a slab", "program": "dft", "known_error": "In our r²SCAN tests, work functions were 0.2 eV too low on average and up to 0.7 (37 faces of 16 crystals), and five elements' mean surface energies within 21% of measurement; compounds' are untested."}, "notes": ["The surface stress is rough: in our test on one face of a metal, it went from 0.8 to 1.9 N/m with the mesh and the thickness.", "The cut breaks 39.8 Al–Al (2.77 to 2.90 Å) and 2.5 W–Al (2.71 Å) bonds per nm², for the two new faces together.", "The slab's two sides differ, so its energy and stress are their means, and any pair of numbers is in the order of the terminations.", "The slab is bare and stoichiometric. A learned potential (PET-OMat) chose its cut and starting positions, from which r²SCAN relaxed it, with its middle held. A reconstruction may have been missed, and no other thickness was tried.", "The values leave out spin–orbit coupling."], "structure": {"cell": {"a": 7.539}, "sites": [["W", "2a", 0, 0, 0], ["Al", "24g", 0, 0.1869, 0.3075]], "relaxed_in": "r²SCAN", "starting_structure": "a calculated one from the Materials Project", "slab": {"atoms": 26, "thickness_A": 10.7, "surface_cell": {"a": 6.53, "b": 6.53, "gamma": 109.5}}}, "values": {"mean_surface_energy_J_per_m2": 1.32, "work_function_eV": [4.04, 4.68], "mean_tensile_surface_stress_averaged_over_directions_N_per_m": 0.8, "outer_atoms_move_out_from_slab_middle_A": [{"Al": -0.14}, {"Al": {"least": -0.3, "greatest": 0.11}}]}, "ground_state": {"method": "r²SCAN", "program": "dft", "energy_above_hull_meV_per_atom": 17, "magnetic_order": "none"}, "notes_on_the_results": {"notes": ["Another cut of this face gives 1.18 J/m²."]}, "run_times": {"this_property": ["The learned potential PET-OMat, screening and relaxations of candidate slabs, 4 runs: from 32 s (at most 112 atoms, 1 face) to 3.0 min (at most 112 atoms, 8 faces) on 16 vCPUs, summing to 6.1 min.", "r²SCAN relaxation in a fixed cell, 5 runs (cell with vacuum): from 24 s (26 atoms, 36 k-points, 5 steps) to 24 min (52 atoms, 24 k-points, 18 steps) on 16 vCPUs (AMD EPYC), summing to 28 min.", "r²SCAN single point, 8 runs: from 9 s (26 atoms, 81 k-points, cell with vacuum) to 58 s (52 atoms, 54 k-points, cell with vacuum) on 16 vCPUs, summing to 3.8 min.", "Together these used 10 vCPU-hours.", "These runs were for 5 cuts of its faces together."]}}